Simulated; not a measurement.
{"formula": "LuAg2", "space_group": "I4/mmm", "property": "relaxed structure and ground state", "method": {"name": "BLYP", "program": "dft", "in_general": "The crystal is relaxed with density functional theory in a plane-wave PAW code, using BLYP, a GGA functional, with spin. DFT starts from a learned potential's guess (PET-MAD or PET-OMat) where that lies near the starting structure, and from the starting structure too where the guess goes far. A few collinear magnetic orders are tried wherever a moment survives, and the relaxation keeps the starting symmetry unless such an order lowers it. All this is at 0 K, for perfectly ordered crystals, without zero-point energy, spin–orbit coupling, a Hubbard U or long-range dispersion forces."}, "structure": {"cell": {"a": 3.766, "c": 9.25}, "sites": [["Lu", "2a", 0, 0, 0], ["Ag", "4e", 0, 0, 0.3339]], "relaxed_in": "BLYP", "starting_structure": "a calculated one from the Materials Project", "before_relaxation": {"space_group": "I4/mmm", "cell": {"a": 3.638, "c": 9.055}, "sites": [["Lu", "2a", 0, 0, 0], ["Ag", "4e", 0, 0, 0.3316]]}}, "values": {"volume_Å3_per_atom": 21.87, "density_g_per_cm3": 9.89, "formation_energy_eV_per_atom": -0.355, "band_gap_eV": 0.0, "magnetic_order": "none"}, "notes_on_the_results": {"notes": ["Relaxed LuAg₂: space group I4/mmm, 3 atoms in the primitive cell, 21.87 Å³ per atom, 9.89 g/cm³", "Neighbours: Lu has 10 Ag (8 at 3.07 and 2 at 3.09 Å). Ag has 5 Ag (1 at 3.07 and 4 at 3.08 Å) and 5 Lu (4 at 3.07 and 1 at 3.09 Å). The shortest Lu–Lu distance is 3.77 Å.", "Formation energy: −0.355 eV per atom, from hcp Lu (space group P6_3/mmc) and fcc Ag (space group Fm-3m).", "Magnetism: no moments. No lower state came from starting with parallel spins.", "Band gap (BLYP): none, so it is a metal. The density of states at the Fermi level, averaged over about 0.1 eV, is 0.37 per eV per atom."]}, "run_times": {"this_calculation": ["BLYP single point, 4 runs (3 atoms): from 4 s (147 k-points, spin-polarised) to 8 s (512 k-points, spin-polarised, light settings) on 4 vCPUs, summing to 21 s.", "BLYP relaxation, 2 runs (3 atoms): 10 s (600 k-points, 6 steps) and 27 s (3,200 k-points, 7 steps) on 4 vCPUs.", "BLYP single point with band energies (3 atoms, 864 k-points, bands at 284 k-points): 8 s on 4 vCPUs (AMD EPYC).", "Together these used 4.4 vCPU-minutes."]}}